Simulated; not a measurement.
{"material": "amorphous Hf₇₁Al₁₉Zr₁₀ oxynitride with 22% N", "family": "amorphous high-κ oxides", "design": {"base": "Hf", "second": "Al", "second_percent": 19, "third": "Zr", "third_percent": 10, "fourth": null, "fourth_percent": 0, "nitrogen": 22}, "nominal_atomic_percent": {"Al": 7.0, "Hf": 26.14, "N": 13.9, "O": 49.28, "Zr": 3.68}, "method": "The learned potential PET-MAD-S 1.6 cooled 6 melts of about 99 atoms (starting temperature 4300 to 4400 K) at 96 to 280 K/ps, with its pressure corrected to DFT's, to 45% of their starting temperature, and then to 300 K in a few ps. r²SCAN+rVV10 then relaxed each glass's atoms and volume at 0 K. Springs kept the hot anions from pairing. So fast a quench leaves more disorder than a real glass has, and the composition may really crystallise or unmix. VASP then calculated the cells in r²SCAN+rVV10 at one k-point, without spin. A cell counts as relaxed if no force is over 0.15 eV/Å. A learned potential proposes how the ions follow a strain or a field, and directions in which it slides are pinned. That can leave one cell's modulus a fifth too high. The moduli are Voigt's averages, an upper bound. Neighbours are counted within 1.32 times the cation's usual distance to its three nearest anions, and their means are over the cations. The mean bond length averages each kind of bond's median. The formation energy is from the elements' crystals and molecules, whose runs had their own cutoff and k-meshes, with no correction. The electrons' responses are plain r²SCAN's. The spectrum is of independent electrons on a finer mesh, with the empty bands raised by HSE06's shift. Tauc's line is fitted where α is 30,000 to 200,000 per cm, and no gap is given where it ends well below the cells' lowest transitions. The index is at 633 nm, from ε∞ in a finite field, with that spectrum's dispersion.", "check_against_measurements": {"summary": "Against measurements on dense films and bulk glasses of oxides and oxynitrides, this method's mean error, and its root-mean-square error in a change, were: density 1% low and 5% (45 cases); Young's modulus 18% low and 21% (29 cases); index 1% high and 3% (34 cases); dielectric constant κ 3% low and 37% (76 cases); Tauc gap 13% low and 23% (31 cases, and 1 with no value). Over amorphous materials of all sorts, they were 1% high and 2% for 50 bond lengths, and 1% high and 13% for 53 coordination numbers. No formation energy or thermal conductivity was compared.", "properties": {"density": {"bar": "met", "least_change_taken_as_resolved": "12%"}, "Young's modulus": {"bar": "missed, with an error in a change of 21% (23% among films), against a bar of 11% and 64% for predicting no change", "least_change_taken_as_resolved": "26%"}, "refractive index": {"bar": "missed, with an error in a change of 4.1% among films, against a bar of 3.5% and 19% for predicting no change", "least_change_taken_as_resolved": "7%"}, "dielectric constant κ": {"bar": "missed, with an error in a change of 37% (45% among films), against a bar of 15% and 90% for predicting no change", "least_change_taken_as_resolved": "57%"}, "Tauc gap": {"bar": "missed, with an error in a change of 23%, against a bar of 9% and 39% for predicting no change", "least_change_taken_as_resolved": "26%"}, "mean bond length": {"bar": "missed, with an error in a change of 2.7% among films, against a bar of 2% and 22% for predicting no change", "least_change_taken_as_resolved": "4%"}, "mean coordination number": {"bar": "missed, with an error in a change of 13% (15% among films), against a bar of 10% and 69% for predicting no change", "least_change_taken_as_resolved": "17%"}}}, "density_g_per_cm3": {"mean": 8.464, "standard_error": 0.041, "cells": 6}, "youngs_modulus_gpa": {"mean": 156.757, "standard_error": 2.944, "cells": 6}, "refractive_index": {"mean": 2.215, "standard_error": 0.007, "cells": 4}, "static_dielectric_constant": {"mean": 20.207, "standard_error": 0.493, "cells": 4}, "tauc_gap_ev": {"mean": 3.849, "standard_error": 0.068, "cells": 4}, "mean_coordination": {"mean": 5.936, "standard_error": 0.052, "cells": 6}, "mean_bond_length_angstrom": {"mean": 2.09, "standard_error": 0.005, "cells": 6}, "formation_energy_ev_per_atom": {"mean": -3.155, "standard_error": 0.006, "cells": 6}, "reuss_lower_bound_on_youngs_modulus_gpa": 127.115, "neighbours": {"Al": {"N": {"number": 1.122, "median_distance_angstrom": 1.867}, "O": {"number": 3.415, "median_distance_angstrom": 1.822}}, "Hf": {"N": {"number": 1.558, "median_distance_angstrom": 2.147}, "O": {"number": 4.692, "median_distance_angstrom": 2.122}}, "N": {"Al": {"number": 0.554, "median_distance_angstrom": 1.867}, "Hf": {"number": 2.928, "median_distance_angstrom": 2.147}, "Zr": {"number": 0.422, "median_distance_angstrom": 2.182}}, "O": {"Al": {"number": 0.478, "median_distance_angstrom": 1.822}, "Hf": {"number": 2.498, "median_distance_angstrom": 2.122}, "Zr": {"number": 0.355, "median_distance_angstrom": 2.155}}, "Zr": {"N": {"number": 1.591, "median_distance_angstrom": 2.182}, "O": {"number": 4.727, "median_distance_angstrom": 2.155}}}, "spectrum": {"note": "Near and below the gap it includes the defect states that so fast a quench leaves.", "photon_energy_ev": [2.8, 3.3, 3.8, 4.3, 4.8, 5.3, 5.8, 6.3, 6.8], "epsilon_2": [0.0, 0.0, 0.039, 0.314, 0.963, 1.845, 2.681, 3.676, 4.476]}, "notes_on_the_results": {"remarks": ["1 of the 6 melts showed Bragg peaks at first, and ended amorphous only when cooled again, faster.", "HSE06's highest filled and lowest empty levels at Γ, which may be a defect's, lie 4.21, 3.54, 3.80, 4.00 eV apart in the cells. It puts the six levels on each side of the gap 0.90 eV further apart, on average, than r²SCAN does.", "Tauc's line is fitted to the cells' mean r²SCAN spectrum of independent electrons, raised by that much, where α is 30,000 to 200,000 cm⁻¹. α first reaches 10,000 cm⁻¹ at 4.15 eV and 100,000 cm⁻¹ at 4.90 eV.", "The cells' own indices are 2.194, 2.226, 2.215, 2.223, and those cells' mean density is 8.407 g/cm³."]}, "run_times": ["melt and quench on the learned potential PET-MAD-S 1.6 (with VASP's single points, to correct its pressure), 6 runs (95 to 103 atoms): 6,579 to 9,034 s each on 4 vCPUs (AMD EPYC).", "r²SCAN+rVV10 relaxation in VASP, 6 runs (95 to 103 atoms): 317 to 3,274 s each on 16 vCPUs (AMD EPYC).", "r²SCAN response to a field in VASP, 4 runs (95 to 103 atoms): 909 to 2,006 s each on 16 vCPUs (AMD EPYC, Intel Xeon).", "r²SCAN+rVV10 force constants in VASP, 4 runs (95 to 103 atoms): 506 to 704 s each on 16 vCPUs (AMD EPYC, Intel Xeon).", "r²SCAN+rVV10 elastic constants in VASP, 6 runs (95 to 103 atoms): 811 to 3,468 s each on 16 vCPUs (AMD EPYC, Intel Xeon).", "HSE06 levels in VASP, 4 runs (95 to 103 atoms): 202 to 324 s each on 16 vCPUs (AMD EPYC, Intel Xeon).", "r²SCAN optical spectrum in VASP, 4 runs (95 to 103 atoms): 682 to 920 s each on 16 vCPUs (AMD EPYC)."]}